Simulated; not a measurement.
{"formula": "ScCuIn2", "space_group": "I4/mmm", "property": "orbital make-up of the electronic states", "method": {"name": "r²SCAN, with Löwdin's projections of the states", "program": "our DFT code", "known_error": "In our tests on 61 crystals, our DFT code and VASP agreed within 0.05 eV on a centre and 1 point on a share nine times in ten, but another choice of orbitals often changes a share by 10 to 60% of itself, and typically moves a centre by 0.1 eV, or by 0.3 for an early metal's d and 0.7 for a metal's p."}, "notes": ["Our DFT code projects the states on free atoms' orbitals, made orthogonal by Löwdin's method, and our own script averages over energy, so counts and shares are approximate.", "A shell's centre is the mean energy of the middle 80% of its filled states, over all its element's atoms, and its marks are the means around their 10% and 90% points. Its count includes its share of the bonds, so a formally empty shell has one too.", "Energies are from the Fermi level, and states are counted down to −12 eV, or −17 for Sc 3d, In 5s and In 5p. A shell may have gaps between its marks, so its centre is a mean and needn't be a level. Weight in a distant band can pull a mark far out, and the centre too.", "Densities of states are of both spins, and are converged to about 5%, except beside narrow peaks and in dips. Those at the Fermi level are averaged over about 0.1 eV, so beside a steep edge they take in its tail.", "The rest of the states lies in shells that aren't named, such as most elements' outer s, or in no orbital, as between the atoms. Most metals' empty p shells aren't projected on, so their neighbours' counts and shares take in part of that weight.", "The d shell of Sc is wide enough to take in part of the neighbours' states, so its weight in the filled states and at the Fermi level can be too high.", "These states are calculated without spin–orbit coupling, which would split In 5p."], "structure": {"cell": {"a": 4.445, "c": 15.712}, "sites": [["Sc", "4e", 0, 0, 0.1372], ["Cu", "4d", 0, 0.5, 0.25], ["In", "4c", 0, 0.5, 0], ["In", "4e", 0, 0, 0.3465]], "relaxed_in": "r²SCAN", "starting_structure": "a calculated one from the Alexandria database"}, "values": {"filled_shells": {"Sc 3d": {"electrons_per_atom": 2.0, "centre_eV": -1.92, "lower_mark_eV": -5.3, "upper_mark_eV": -0.4}, "Cu 3d": {"electrons_per_atom": 9.7, "centre_eV": -3.39, "lower_mark_eV": -4.0, "upper_mark_eV": -2.6}, "In 5s": {"electrons_per_atom": 1.2, "centre_eV": -5.86, "lower_mark_eV": -8.8, "upper_mark_eV": -1.9}, "In 5p": {"electrons_per_atom": 2.3, "centre_eV": -3.23, "lower_mark_eV": -7.3, "upper_mark_eV": -0.7}}, "states_at_the_fermi_level_per_eV_per_atom": 0.29, "mean_states_per_eV_per_atom_in_ranges_from_the_fermi_level": {"−1.5 to 0 eV": 0.46, "−0.3 to 0 eV": 0.3, "0 to 0.3 eV": 0.32, "0 to 1.5 eV": 0.46}, "shares_at_the_fermi_level_percent": {"Sc 3d": 44, "In 5p": 35, "In 5s": 8, "Cu 3d": 5, "the rest": 8}, "states_at_the_fermi_level_per_eV_per_atom_of_its_element": {"Sc 3d": 0.5, "Cu 3d": 0.058, "In 5s": 0.046, "In 5p": 0.2}}, "ground_state": {"method": "r²SCAN", "program": "our DFT code", "energy_above_hull_meV_per_atom": 11, "magnetic_order": "none"}, "notes_on_the_results": {"notes": ["Within 1.5 eV of the Fermi level the density of states, per eV and atom and averaged over about 0.1 eV, is highest (0.87) at the upper end of that range. Within 1.5 eV of the Fermi level it is lowest (0.29) at the Fermi level."]}, "run_times": {"this_property": ["Our DFT code, r²SCAN single point with density of states (8 atoms, 8×8×8 k-mesh, 15×15×15 k-mesh for the density of states): 17 s on 16 vCPUs (AMD EPYC)."]}}